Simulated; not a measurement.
{"formula": "Ba2Cu3O4F2", "space_group": "I4/mmm", "property": "lattice thermal conductivity", "of": {"temperature_K": 600}, "method": {"name": "the phonons' Boltzmann equation with three-phonon, four-phonon and isotope scattering but none by spins, and wave-like tunnelling between branches, on forces from r²SCAN", "program": "The DFT code, phono3py 4.13 and FourPhonon 1.3, with our own scripts for the force constants", "known_error": "In our tests near 300 K, some in PBEsol, crystals that were too anharmonic for this method or had imaginary modes came out at 0.3 to 4 times the measured value."}, "notes": ["The crystal is taken as perfectly ordered, and any mixing of its elements on one kind of site, as in a solid solution, would usually lower the conductivity, and greatly if their masses differ widely.", "An element's sites are numbered in the order in which the structure lists them.", "Wavevectors q are in the reciprocal axes of the conventional cell.", "The remaining notes are on the crystal's structure and ground state.", "r²SCAN can choose the wrong magnetic order, or give one to a crystal that really has none."], "caution": "Some of these results are doubtful; see the notes after them.", "values": {"conductivity_W_per_m_K": null}, "structure": {"cell": {"a": 5.458, "c": 10.837}, "sites": [["Ba", "4e", 0, 0, 0.3186], ["Cu", "2a", 0, 0, 0], ["Cu", "4c", 0, 0.5, 0], ["O", "8h", 0.2477, 0.2477, 0], ["F", "4d", 0, 0.5, 0.25]], "relaxed_in": "r²SCAN", "starting_structure": "a calculated one from the Open Quantum Materials Database"}, "ground_state": {"method": "r²SCAN", "program": "dft", "energy_above_hull_meV_per_atom": 39, "magnetic_order": "ferrimagnetic", "kind_of_order_is_decided_in_this_method": false}, "notes_on_the_results": {"notes": ["The conductivity isn't settled, since at 600 K the calculated widths of its phonons are on average 15.3% of their frequencies, counting none as over 100%, and we trust this perturbation theory only up to 8%. Without four-phonon scattering, whose calculated rates are unsure once they are so high, the mean width would be 9.6%. The fitted force constants give no imaginary phonon.", "The solution itself came to 1.24 W/(m K), as a mean over directions. That and the figures below may be far off, and count as no values. In our tests, crystals that were too anharmonic mostly came out at 0.4 to 0.9 times their measured conductivities, but CuI at 4 times. The force constants were fitted to the forces in 80 randomly displaced supercells, without the long-range forces of Born charges, for which the crystal's gap in r²SCAN is too narrow.", "By direction, the solution came to 1.58 W/(m K) in the plane of a and b, and 0.56 along c.", "The forces are those of the ferrimagnetic state that was calculated, at 0 K. Its spins then have less symmetry than the crystal, so the fit averages the force constants over their domains, and misses the harmonic forces by 4.2%. Heat that the spins carry is left out, and so is their scattering of phonons. That scattering would lower the lattice's part, above all where the spins are disordered. In our test at 300 K, MnF₂, MnO and MnTe, and NiO and Fe₂O₃ with a U, came out at 0.7 to 1.4 times their measured conductivities, but Cr₂O₃ at 3.4 times.", "The heat capacity is 2.71 MJ/(m³ K). In displacements as large as classical thermal motion's, the cubic forces are 29% of the harmonic ones. The strongest bonds set that figure, which says little of a loosely held atom. Over all the modes, most of which carry little heat, the phonons' widths are on average 15.3% of their frequencies, and would be 9.6% without four-phonon scattering. Four-phonon collisions make 26% of the scattering of those that carry the heat.", "Half of the heat is carried by phonons below 134 cm⁻¹, and nine tenths below 489, in a spectrum that reaches 613. Half is carried by free paths of over 0.96 nm, in modes that hold 7.0% of the heat capacity. Half is carried by phonons that are faster than 2.6 km/s, and half by those that live longer than 0.46 ps. These medians follow whichever modes still carry the heat, so more scattering can raise them. Those figures are of the mean over directions. In the worst one, half of the heat is carried by modes that hold 0.58% of the heat capacity, and the carriers' velocities have a median component that way of 1.4 km/s, and their lifetimes a median of 1.6 ps. In the best, those are 4.2%, 2.1 km/s and 0.43 ps.", "By frequency, in steps of 100 cm⁻¹ from zero, the shares of the heat are 46, 14, 21, 5, 5 and 9%. By branch, counted from the lowest at each wavevector, the first 6 carry 11, 16, 15, 2, 2 and 1%, and the other 27 together 53%.", "These are the 8 modes with the largest shares of the heat on this mesh of 810 wavevectors, each with its number of equivalent wavevectors, its frequency, speed and lifetime, and their joint share: branch 3 at q = (1/9, 0, 1/5), ×8, 43 cm⁻¹, 5.2 km/s, 2.0 ps, 2.8%; branch 3 at q = (1/9, 0, 0), ×4, 42 cm⁻¹, 5.5 km/s, 2.5 ps, 2.4%; branch 2 at q = (1/9, 0, 1/5), ×8, 23 cm⁻¹, 3.0 km/s, 4.7 ps, 2.1%; branch 2 at q = (1/9, 0, 0), ×4, 21 cm⁻¹, 3.2 km/s, 6.6 ps, 2.1%; branch 3 at q = (1/9, 0, 2/5), ×8, 48 cm⁻¹, 4.5 km/s, 1.5 ps, 1.3%; branch 3 at q = (1/9, 1/9, 1/5), ×8, 57 cm⁻¹, 4.8 km/s, 1.1 ps, 1.2%; branch 1 at q = (1/9, 0, 1/5), ×8, 16 cm⁻¹, 1.7 km/s, 7.8 ps, 1.2%; branch 2 at q = (1/9, 1/9, 1/5), ×8, 34 cm⁻¹, 3.0 km/s, 2.8 ps, 1.2%. The modes nearest Γ also stand for the longer waves that the mesh misses, so their shares, and those of the lowest frequencies, depend on the mesh. The four-phonon rates are sampled at random, so the lifetime and share of a mode that is scattered mostly that way can be far off.", "It would be 28% higher without four-phonon scattering, the same with one isotope of each element, and 1% lower by relaxation times, which treat every collision as resisting the flow. Tunnelling between modes gives 37% of it, or 0.46 W/(m K), which is left out of the shares of the heat above. Our own correction for the longest sound waves, which phono3py's mesh samples poorly, gives 4% of the conductivity. In grains of 100 nm, whose walls scatter every phonon, it is 1.21 W/(m K), or 98% as much. That includes 0.46 W/(m K) of tunnelling, which was calculated again with the walls' scattering added to the modes' widths. Of the heat in those grains, tunnelling aside, half is carried below 144 cm⁻¹ and nine tenths below 493, and the lowest three branches carry 40%. With tunnelling, the conductivity within such a grain is 1.54 W/(m K) along a, 1.54 along b and 0.53 along c. Tunnelling isn't calculated again for the mean values without four-phonon scattering and with one isotope of each element, but is held at 0.46 W/(m K).", "By the fitted force constants, the lowest optical mode at Γ is 98 cm⁻¹, moving the atoms mostly perpendicular to c, with 43% of its kinetic energy on Cu (25% on Cu2 and 18% on Cu1), 41% on Ba and 13% on O; and the lowest mode of the waves that double the cell, at q = (1/2, 1/2, 0), is 41 cm⁻¹, with 72% of its kinetic energy on Ba and 21% on Cu (21% on Cu2). A mode can be low because its atoms are heavy, so these shares needn't show which atom is held most loosely.", "At 600 K its phonons are strongly damped. Heat then also shifts their frequencies, which is left out, and can change the value by a third or more.", "A separate calculation of its harmonic spectrum, by frozen waves, found no imaginary mode at its own wavevectors.", "The remaining notes are on the crystal's structure and ground state.", "The magnetic order is undecided, since the lowest states are too close to rank with confidence.", "Without a U, the gap in r²SCAN of a compound with moments on an open d shell can be several times too narrow."]}, "run_times": {"this_property": ["Drawing of randomly displaced supercells: 2 s on 4 vCPUs (AMD EPYC).", "r²SCAN single point, 84 runs (spin-polarised): from 20 s (33 atoms, 32 k-points) to 2.3 min (55 atoms, 72 k-points) on 16 vCPUs, summing to 67 min.", "phono3py and FourPhonon, phonon Boltzmann transport with three-phonon scattering and randomly sampled four-phonon processes, after a fit of force constants to given forces (11 atoms, 810 three-phonon q-points): 3.5 min on 16 vCPUs (AMD EPYC).", "Together these used 19 vCPU-hours."]}}